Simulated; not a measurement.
{"formula": "BiPdTe", "space_group": "Pmn2_1", "property": "plasma frequency and Fermi velocity", "method": {"name": "r²SCAN+rVV10", "program": "The DFT code and BoltzTraP2 26.3.1", "known_error": "In our tests on 28 metals, its plasma frequencies missed the measured ones by 13% in the median and were mostly too high, most of all in the magnets Fe and FeSn, at 1.7 and 2.6 times the measured."}, "notes": ["BoltzTraP2 interpolated the bands from 564 irreducible k-points. The sums over the Fermi surface are at 300 K, without spin–orbit coupling. The plasma frequency is Drude's, unscreened. All electrons are taken to have one mean free path λ, which isn't calculated. Correlations that make electrons heavier are left out."], "values": {"plasma_frequency_eV": 4.36, "rms_fermi_velocity_1e5_m_per_s": 6.06, "resistivity_times_mean_free_path_1e-16_ohm_m2": 16.9, "lowest_plasma_frequency_eV": 4.13, "highest_plasma_frequency_eV": 4.77, "resistivity_times_mean_free_path_along_best_axis_1e-16_ohm_m2": 14.3, "resistivity_times_mean_free_path_along_worst_axis_1e-16_ohm_m2": 18.6}, "structure": {"cell": {"a": 4.22, "b": 5.5, "c": 6.698}, "sites": [["Bi", "2a", 0, 0.026, 0], ["Pd", "2a", 0, 0.2597, 0.3652], ["Te", "2a", 0, 0.4631, 0.7324]], "relaxed_in": "r²SCAN+rVV10", "starting_structure": "a calculated one from the Alexandria database"}, "ground_state": {"method": "r²SCAN+rVV10", "program": "dft", "energy_above_hull_meV_per_atom": 19, "magnetic_order": "none"}, "notes_on_the_results": {"notes": ["The plasma frequency is 4.77 eV along c, 4.16 along b and 4.13 along a, with a root mean square of 4.36. On their own k-mesh, these sums have 0.51 states per eV and atom at the Fermi level.", "The resistivity times λ is 14.3 × 10⁻¹⁶ Ω m² along c, 18.6 along b and 18.6 along a, with a harmonic mean of 16.9.", "The remaining notes are on the crystal's structure and ground state.", "The crystal lies 19 meV per atom above another structure of this formula, one from the Materials Project in space group P2_13."]}, "run_times": {"this_property": ["r²SCAN+rVV10 single point with band energies (6 atoms, 280 k-points, bands at 96 k-points): 25 s on 4 vCPUs (AMD EPYC).", "r²SCAN+rVV10 single point with band energies, 4 runs (6 atoms, 280 k-points): from 11 s (bands at 231 k-points) to 17 s (bands at 320 k-points) on 16 vCPUs (AMD EPYC), summing to 58 s.", "BoltzTraP2, band interpolation and Boltzmann transport, 3 runs (6 atoms): from 5 s (3 bands, 96 irreducible k-points) to 8 s (4 bands, 231 irreducible k-points) on 4 vCPUs (AMD EPYC), summing to 18 s.", "Together these used 18 vCPU-minutes."]}}